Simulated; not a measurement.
{"formula": "ThGeI6", "space_group": "P-31m", "property": "Bader charges", "method": {"name": "r²SCAN+rVV10, with Bader's analysis of the density", "program": "our DFT code", "known_error": "In our tests on over 100 crystals, our DFT code's and VASP's mean charges of an element differed by 0.01 e in the median, and by about 0.3 e at most, in perchlorates, where our DFT code's match a calculation with all the electrons."}, "notes": ["A Bader charge is not an oxidation state: in a salt it's usually smaller, and in an alloy it also counts how the atoms share the space.", "Our own script averages the atoms' charges, and gives any maximum of the density on a bond between two like atoms of a non-metal or metalloid to those atoms.", "The values leave out spin–orbit coupling.", "The remaining notes are on the crystal's structure and ground state.", "The gap of a halide in r²SCAN+rVV10 is typically 25 to 35% too narrow, by our tests."], "values": {"mean_charges_e": {"Th": 2.23, "Ge": 0.71, "I": -0.49}, "mean_basin_volumes_Å3": {"Th": 22.8, "Ge": 19.6, "I": 50.0}}, "structure": {"cell": {"a": 7.344, "c": 7.415}, "sites": [["Th", "1a", 0, 0, 0], ["Ge", "1b", 0, 0, 0.5], ["I", "6k", 0.3302, 0, 0.2554]], "relaxed_in": "r²SCAN+rVV10", "starting_structure": "a calculated one from the Alexandria database"}, "ground_state": {"method": "r²SCAN+rVV10", "program": "our DFT code", "energy_above_hull_meV_per_atom": 52, "magnetic_order": "none"}, "notes_on_the_results": {"notes": ["The remaining notes are on the crystal's structure and ground state.", "The crystal's relaxation began in space group C2/m with 8 atoms in the primitive cell, and ended within 0.03 Å of the higher symmetry of space group P-31m."]}, "run_times": {"this_property": ["Our DFT code, r²SCAN+rVV10 single point with Bader charges (8 atoms, 5×5×5 k-mesh): 42 s on 4 vCPUs (Intel Xeon)."]}}